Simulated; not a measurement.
{"formula": "Ca2Fe2O5", "space_group": "Ima2", "property": "Bader charges", "method": {"name": "r²SCAN+U (U = 2.5 eV on Fe), with Bader's analysis of the density", "program": "our DFT code", "known_error": "In our tests on over 100 crystals, our DFT code's and VASP's mean charges of an element differed by 0.01 e in the median, and by about 0.3 e at most, in perchlorates, where our DFT code's match a calculation with all the electrons."}, "notes": ["Sites are numbered by element in the order of the structure's list, and are given only where an element's atoms differ by 0.05 e or more.", "A Bader charge is not an oxidation state: in a salt it's usually smaller, and in an alloy it also counts how the atoms share the space.", "Our own script averages the atoms' charges, and gives any maximum of the density on a bond between two like atoms of a non-metal or metalloid to those atoms.", "The remaining notes are on the crystal's structure and ground state.", "In our tests on oxides, the gap in r²SCAN with a U missed measured ones by 0.5 eV on average, and was about as often too wide as too narrow.", "r²SCAN+U can choose the wrong magnetic order, or give one to a crystal that really has none."], "values": {"mean_charges_e": {"Ca": 1.59, "Fe": 1.82, "O": -1.36}, "charges_of_unlike_sites_e": {"Fe1": 1.88, "Fe2": 1.75}, "mean_basin_volumes_Å3": {"Ca": 11.7, "Fe": 8.6, "O": 14.2}}, "structure": {"cell": {"a": 14.662, "b": 5.623, "c": 5.425}, "sites": [["Ca", "8c", 0.107, 0.0264, 0], ["Fe", "4a", 0, 0, 0.4863], ["Fe", "4b", 0.25, 0.5679, 0.0356], ["O", "4b", 0.25, 0.6236, 0.3852], ["O", "8c", 0.0158, 0.7455, 0.2377], ["O", "8c", 0.1405, 0.0738, 0.4543]], "relaxed_in": "r²SCAN+U (U = 2.5 eV on Fe)", "starting_structure": "a calculated one from the Materials Project"}, "ground_state": {"method": "r²SCAN+U", "program": "our DFT code", "energy_above_hull_meV_per_atom": 0, "magnetic_order": "antiferromagnetic"}, "run_times": {"this_property": ["Our DFT code, r²SCAN+U single point with Bader charges (36 atoms, 100 k-points, spin-polarised): 1.7 min on 16 vCPUs (AMD EPYC)."]}}